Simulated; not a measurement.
{"formula": "NaZn(BH4)3", "space_group": "P2_1/c", "property": "orbital make-up of the electronic states", "method": {"name": "r²SCAN, with Löwdin's projections of the states", "program": "our DFT code", "known_error": "In our tests on 61 crystals, our DFT code and VASP agreed within 0.05 eV on a centre and 1 point on a share nine times in ten, but another choice of orbitals often changes a share by 10 to 60% of itself, and typically moves a centre by 0.1 eV, or by 0.3 for an early metal's d and 0.7 for a metal's p."}, "notes": ["Our DFT code projects the states on free atoms' orbitals, made orthogonal by Löwdin's method, and our own script averages over energy, so counts and shares are approximate.", "A shell's centre is the mean energy of the middle 80% of its filled states, over all its element's atoms, and its marks are the means around their 10% and 90% points. Its count includes its share of the bonds, so a formally empty shell has one too.", "In our tests against measurement (in arXiv:1505.05245 and arXiv:2007.11150), r²SCAN put the d states of Zn and Cd 1.6 to 3.2 eV too high.", "Energies are from the valence-band top, and states are counted down to −12 eV, or −17 for Zn 3d and B 2p. A shell may have gaps between its marks, so its centre is a mean and needn't be a level. Weight in a distant band can pull a mark far out, and the centre too.", "The shares of the highest filled and the lowest empty state are means over any states that are degenerate with them. Those within 0.3 eV can differ, since a flatter band nearby can outweigh that state.", "The remaining notes are on the crystal's structure and ground state.", "The gap in r²SCAN is typically 20 to 30% too narrow, by our tests."], "caution": "Some of these results are doubtful; see the notes after them.", "structure": {"cell": {"a": 9.332, "b": 4.395, "c": 16.12, "beta": 101.73}, "sites": [["Na", "4e", 0.202, 0.1287, 0.3474], ["Zn", "4e", 0.2673, 0.744, 0.5974], ["B", "4e", 0.1536, -0.2956, 0.2045], ["B", "4e", 0.1755, 0.6239, 0.4638], ["B", "4e", 0.499, 0.8559, 0.6253], ["H", "4e", -0.0374, 0.2877, 0.2823], ["H", "4e", 0.2125, 0.5547, 0.6868], ["H", "4e", 0.0588, -0.0238, 0.9295], ["H", "4e", 0.2346, 0.5907, 0.2643], ["H", "4e", 0.13, -0.0221, 0.6446], ["H", "4e", 0.1517, 0.8787, 0.4916], ["H", "4e", 0.2673, 0.6456, 0.4211], ["H", "4e", 0.2241, 0.0622, 0.0216], ["H", "4e", 0.3989, 0.4509, 0.1038], ["H", "4e", 0.4359, 0.0641, 0.306], ["H", "4e", 0.4366, 0.1522, 0.4322], ["H", "4e", 0.4536, -0.0935, 0.1341]], "relaxed_in": "r²SCAN", "starting_structure": "a calculated one from the Materials Project"}, "values": {"filled_shells": {"Zn 3d": {"electrons_per_atom": 10.0, "centre_eV": -4.71, "lower_mark_eV": -5.4, "upper_mark_eV": -3.4}, "B 2p": {"electrons_per_atom": 2.9, "centre_eV": -1.24, "lower_mark_eV": -3.2, "upper_mark_eV": -0.3}, "H 1s": {"electrons_per_atom": 1.0, "centre_eV": -2.59, "lower_mark_eV": -7.3, "upper_mark_eV": -0.4}}, "shares_within_0.3_eV_of_the_valence_band_top_percent": {"H 1s": 49, "B 2p": 46, "Zn 3d": 4, "the rest": 1}, "shares_within_0.3_eV_of_the_conduction_band_bottom_percent": {"B 2p": 32, "H 1s": 23, "the rest": 46}, "shares_of_the_highest_filled_state_percent": {"H 1s": 49, "B 2p": 45, "Zn 3d": 4, "the rest": 1}, "shares_of_the_lowest_empty_state_percent": {"B 2p": 31, "H 1s": 22, "the rest": 47}}, "ground_state": {"method": "r²SCAN", "program": "our DFT code", "energy_above_hull_meV_per_atom": 15, "magnetic_order": "none"}, "notes_on_the_results": {"notes": ["The rest of the states lies in shells that aren't named, such as most elements' outer s, or in no orbital, as between the atoms. At the conduction-band bottom it is so large that the named shells are a poor description. Most metals' empty p shells aren't projected on, so their neighbours' counts and shares take in part of that weight.", "The remaining notes are on the crystal's structure and ground state.", "The crystal's relaxation moved far from the starting structure."]}, "run_times": {"this_property": ["Our DFT code, r²SCAN single point with density of states (68 atoms, 54 k-points, 312-point k-mesh for the density of states): 71 s on 16 vCPUs (AMD EPYC)."]}}